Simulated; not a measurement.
{"formula": "V2NiPt8", "space_group": "Immm", "property": "magnetic ground state among collinear orders", "method": {"name": "r²SCAN", "program": "dft", "known_error": "On metals of V to Ni other than oxides and halides in our tests, it told rightly whether a magnet has a net moment or is an antiferromagnet in 82 of 96, made strong magnets' net moments 14% too large on average, and gave moments to 13 of 22 that have no magnetic order. Its competing phases and elements may have used any of our builds. Put on one zero, their energies agreed within 0.13 meV per atom in nine of ten, but about one magnetic run in fifty ended in another state."}, "notes": ["The moments are spins alone, and a site's is that within a sphere whose radius is about 0.4 of its atom's shortest bond.", "A label such as Pt2 counts that element's sites, in the structure's order.", "The values with spin–orbit coupling rest on a further run, with no atom moved and the spins started along c. All the others leave it out.", "Moments that are too large can reverse the polarisation's sign, as they do in iron.", "In our tests r²SCAN made most magnetic metals' net moments too large, a few by over half. A weak moment can be several times too large, and even a large one may not be real."], "caution": "Some of these results are doubtful; see the notes after them.", "structure": {"cell": {"a": 4.029, "b": 7.303, "c": 11.129}, "sites": [["V", "4i", 0, 0, 0.3043], ["Ni", "2a", 0, 0, 0], ["Pt", "4h", 0, 0.1859, 0.5], ["Pt", "4j", 0.5, 0, 0.1458], ["Pt", "8l", 0, 0.2748, 0.1596]], "relaxed_in": "r²SCAN", "starting_structure": "a calculated one from the Alexandria database"}, "values": {"magnetic_order": "ferromagnetic", "kind_of_order_is_decided_in_this_method": true, "net_moment_μB_per_formula_unit": 0.68, "magnetisation_T": 0.048, "site_moments_μB": {"V": -0.14, "Ni": 0.8, "Pt2": 0.03, "Pt3": 0.03}, "spin_polarisation_at_fermi_level_percent": -12, "with_spin_orbit": {"sizes_of_spin_moments_μB": {"Ni": 0.78}, "net_spin_moment_μB_per_formula_unit": 0.71}, "without_it_on_the_same_k_points": {"sizes_of_spin_moments_μB": {"Ni": 0.8}, "net_spin_moment_μB_per_formula_unit": 0.72}, "list_of_orders": [{"order": "parallel spins", "energy_meV_per_magnetic_atom": 0}, {"order": "spins opposed in none of the Ni–Ni pairs at 4.03 Å, half at 6.95 Å and all at 7.30 Å", "energy_meV_per_magnetic_atom": 5.0}, {"order": "spins opposed in half of the Ni–Ni pairs at 4.03 Å, half at 6.95 Å and half at 7.30 Å", "energy_meV_per_magnetic_atom": 7.8}, {"order": "spins opposed in all of the Ni–Ni pairs at 4.03 Å, half at 6.95 Å and none at 7.30 Å", "energy_meV_per_magnetic_atom": 10.6}]}, "ground_state": {"method": "r²SCAN", "program": "dft", "energy_above_hull_meV_per_atom": 81}, "notes_on_the_results": {"notes": ["By their coarse meshes of k-points, the list's energies can be several meV off.", "The polarisation is averaged over about 0.1 eV, and is negative since it favours the minority spin.", "This is the lowest state found from seven collinear starts. The list's distances and energies, per Ni, are from rougher runs with fewer k-points, on the structure relaxed from parallel spins. With the full k-points, and relaxed only where that promised a gain, the best other state lies 4.8 meV per Ni higher. The list leaves out further states, from +16.2 up."]}}